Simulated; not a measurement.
{"formula": "Ba3GeO4", "space_group": "Pmn2_1", "property": "piezoelectric response", "method": {"name": "r²SCAN, from the Berry phases and stresses of strained cells, the Born charges and the vibrations at Γ, at 0 K", "program": "dft", "known_error": "In our tests of r²SCAN on three crystals like wurtzite, d₃₃ was 2 to 20% from the measured one, and a soft crystal's coefficients, or those whose electrons' and atoms' parts largely cancel, can be much further off."}, "notes": ["The remaining notes are on the crystal's structure and ground state.", "The gap in r²SCAN is typically 20 to 30% too narrow, by our tests."], "values": {"largest_longitudinal_e_C_per_m2": null, "largest_longitudinal_d_pC_per_N": null, "largest_shear_d_pC_per_N": null, "size_of_hydrostatic_d_pC_per_N": null, "largest_longitudinal_g_mV_m_per_N": null, "largest_thickness_coupling_k2_percent": null, "largest_shear_thickness_coupling_k2_percent": null, "largest_clamped_film_e31f_C_per_m2": null, "largest_harvesting_figure_GPa": null, "e_C_per_m2": null, "d_pC_per_N": null}, "structure": {"cell": {"a": 11.171, "b": 5.403, "c": 5.411}, "sites": [["Ba", "2a", 0, 0.2522, 0], ["Ba", "4b", 0.2497, 0.2504, 0.5035], ["Ge", "2a", 0, 0.7278, 0.5251], ["O", "2a", 0, 0.3963, 0.4919], ["O", "2a", 0, 0.7602, 0.8564], ["O", "4b", 0.2301, 0.2546, 0.0121]], "relaxed_in": "r²SCAN", "starting_structure": "a calculated one from the Alexandria database"}, "ground_state": {"method": "r²SCAN", "program": "dft", "energy_above_hull_meV_per_atom": 127, "magnetic_order": "none"}, "notes_on_the_results": {"notes": ["No reliable coefficients were found. A vibration at Γ is imaginary, at 57i cm⁻¹, so in r²SCAN the crystal would distort, unless zero-point motion or heat holds it. The response to a strain is given only at a minimum. That vibration's kinetic energy is 66% Ge, 23% O and 11% Ba. Moving the atoms along the vibration at 57i cm⁻¹ would lower the space group to P2_1."]}, "run_times": {"this_property": ["r²SCAN DFPT Γ-point phonons, permittivity and Born charges with their ground state (16 atoms, 48 k-points, further k-points of its own for the field's response): 40 s on 16 vCPUs (AMD EPYC)."]}}